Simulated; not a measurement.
{"formula": "CdGaAlSe4", "space_group": "I-4", "property": "effective masses", "method": {"name": "r²SCAN+rVV10 without spin–orbit coupling or phonons, as the bare bands' conductivity masses, averaged over each edge's carriers at 300 K", "program": "The DFT code and BoltzTraP2 26.3.1", "known_error": "In our tests against HSE06 with spin–orbit coupling, r²SCAN's mean masses were 8% off for the electrons of 12 semiconductors and 13% off for the holes of nine, which were mostly too light."}, "notes": ["A carrier's mass is the harmonic mean over directions.", "The distance to the next band is the least at one k-point, among the states within 0.1 eV of the edge.", "Spin–orbit coupling splits a degenerate valence top, and can make the holes' density-of-states mass lighter.", "The remaining notes are on the crystal's structure and ground state.", "The gap in r²SCAN+rVV10 is typically 20 to 30% too narrow, by our tests."], "structure": {"cell": {"a": 5.775, "c": 10.701}, "sites": [["Cd", "2a", 0, 0, 0], ["Ga", "2b", 0, 0, 0.5], ["Al", "2c", 0, 0.5, 0.25], ["Se", "8g", 0.2275, 0.2373, 0.6393]], "relaxed_in": "r²SCAN+rVV10", "starting_structure": "a calculated one, made by putting other elements into a structure from the Materials Project or the Crystallography Open Database and relaxing it with the learned potential PET-OMat"}, "values": {"electron_mass_mₑ": 0.2, "electron_masses_by_direction_mₑ": {"in the ab plane": 0.17, "along c": 0.29}, "electron_density_of_states_mass_mₑ": 0.2, "effective_density_of_conduction_states_at_300_K_per_cm3": 2.2e+18, "conduction_bottom_at": "Γ", "distance_to_the_next_conduction_band_eV": 1.28, "hole_mass_mₑ": 1.0, "hole_masses_by_direction_mₑ": {"in the ab plane": 1.1, "along c": 0.92}, "hole_density_of_states_mass_mₑ": 2.2, "effective_density_of_valence_states_at_300_K_per_cm3": 8e+19, "valence_top_at": "Γ", "distance_to_the_next_valence_band_eV": 0.0}, "ground_state": {"method": "r²SCAN+rVV10", "program": "dft", "energy_above_hull_meV_per_atom": 1, "magnetic_order": "none"}, "notes_on_the_results": {"notes": ["Two bands meet at the valence top, to within 5 meV."]}, "run_times": {"this_property": ["r²SCAN+rVV10 single point with band energies (7 atoms, 4×4×4 k-mesh, bands at 48 k-points): 19 s on 4 vCPUs (Intel Xeon).", "r²SCAN+rVV10 single point with band energies, 5 runs (7 atoms, 4×4×4 k-mesh): from 11 s (bands at 216 k-points) to 17 s (bands at 286 k-points) on 16 vCPUs (Intel Xeon), summing to 66 s.", "BoltzTraP2, band interpolation and Boltzmann transport (7 atoms, 4 bands, 782 irreducible k-points): 29 s on 4 vCPUs (AMD EPYC).", "Together these used 21 vCPU-minutes."]}}